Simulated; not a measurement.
{"formula": "RbY3Ag2Te6", "space_group": "C2/m", "property": "Bader charges", "method": {"name": "r²SCAN+rVV10, with Bader's analysis of the density", "program": "our DFT code", "known_error": "In our tests on over 100 crystals, our DFT code's and VASP's mean charges of an element differed by 0.01 e in the median, and by about 0.3 e at most, in perchlorates, where our DFT code's match a calculation with all the electrons."}, "notes": ["Sites are numbered by element in the order of the structure's list, and are given only where an element's atoms differ by 0.05 e or more.", "A Bader charge is not an oxidation state: in a salt it's usually smaller, and in an alloy it also counts how the atoms share the space.", "Our own script averages the atoms' charges, and gives any maximum of the density on a bond between two like atoms of a non-metal or metalloid to those atoms.", "The values leave out spin–orbit coupling.", "The remaining notes are on the crystal's structure and ground state.", "r²SCAN+rVV10 puts Cu's and Ag's filled d levels too high, so such a compound's gap is typically 0.6 to 1.1 eV too narrow, and can close.", "With spin–orbit coupling a gap in r²SCAN+rVV10 is usually too narrow, so it needn't be nearer the real one than the gap without."], "caution": "The crystal's structure or ground state is in some doubt; see the notes after the results.", "structure": {"cell": {"a": 22.716, "b": 4.501, "c": 9.255, "beta": 117.98}, "sites": [["Rb", "2a", 0, 0, 0], ["Ag", "4i", 0.2772, 0, 0.7784], ["Y", "2c", 0, 0, 0.5], ["Y", "4i", 0.3316, 0, 0.4629], ["Te", "4i", 0.1525, 0, 0.749], ["Te", "4i", 0.1734, 0, 0.2947], ["Te", "4i", 0.4796, 0, 0.6936]], "relaxed_in": "r²SCAN+rVV10", "starting_structure": "a calculated one from the Alexandria database"}, "values": {"mean_charges_e": {"Rb": 0.78, "Ag": 0.07, "Y": 1.86, "Te": -1.08}, "charges_of_unlike_sites_e": {"Te1": -1.03, "Te2": -0.95, "Te3": -1.27}, "mean_basin_volumes_Å3": {"Rb": 28.8, "Ag": 27.1, "Y": 16.5, "Te": 47.3}}, "ground_state": {"method": "r²SCAN+rVV10", "program": "our DFT code", "energy_above_hull_meV_per_atom": 89, "magnetic_order": "none"}, "notes_on_the_results": {"notes": ["The remaining notes are on the crystal's structure and ground state.", "The crystal's relaxation moved far from the starting structure."]}, "run_times": {"this_property": ["Our DFT code, r²SCAN+rVV10 single point with Bader charges (12 atoms, 96 k-points): 25 s on 16 vCPUs (Intel Xeon)."]}}